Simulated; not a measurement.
{"material": "PbHfO₃/CaHf₀.₇₅Ti₀.₂₅O₃ on NdScO₃(001)", "family": "junctions of perovskite oxides", "design": {"substrate": "NdScO3", "face": "001", "first": "PbHfO3", "second": "CaHf0.75Ti0.25O3"}, "junction": "PbHfO₃/CaHf₀.₇₅Ti₀.₂₅O₃ on NdScO₃(001)", "structure": "perovskite", "substrate": "NdScO₃", "face": "(001)", "method": {"program": "dft", "version": "0.2.0 for most permittivities and relaxations of superlattices", "settings": "PAW at 520 eV. Each layer is relaxed in r²SCAN as a strained bulk crystal. Its band edges are those of a dielectric-dependent hybrid, which is PBE0 with its share of exact exchange set once to the inverse of the layer's electronic permittivity in r²SCAN. r²SCAN adds the shifts from a finer k-mesh and from spin–orbit coupling. The potentials at the atoms of an r²SCAN superlattice line up the two layers, whose middles are held while the interfaces relax, and the barriers are the mean of its two interfaces'."}, "check_against_measurements": {"summary": "The barrier for holes was compared with five measured junctions (Schafranek et al., 2011; Treske et al., 2015; Baniecki et al., 2017; Kim et al., 2019; Hoffmann et al., 2026), which are too few for a verdict. Two of the five are photoemission values that their authors think 0.3 and 0.4 eV too small, and two more junctions were left out since laboratories disagree. Its mean error was 0.58 eV in a value, more than the measured values' mean size of 0.34 eV, and 0.43 eV in a change between two junctions, which beats predicting no change (0.73 eV) only through one of the five. Two barriers calculated as 1.1 eV were measured as 0.16 and 0.30 eV, and one calculated as −0.54 eV as 0.15 eV. HSE06, which hadn't been chosen beforehand, did better on the same five, with 0.37 eV in a value and 0.16 eV in a change. The barrier for electrons did worse than predicting no change, with a mean error of 1.2 eV on six junctions, whose values were derived from valence offsets and gaps, or from tunnelling fits that their authors call underestimates (Kim et al., 2017 and 2019; Cho et al., 2021). Alloys and the gaps are unchecked.", "properties": {"barrier for holes": {"bar": "missed, with too few cases, an error in a change of 0.43 eV, against a bar of 0.35 and 0.73 for predicting no change, and an error in a value of 0.58 eV, against a bar of 0.17", "least_change_taken_as_resolved": "0.75 eV"}}, "failed": {"barrier for electrons": "an error in a change of 0.83 eV, against a bar of 0.13 and 0.27 for predicting no change"}}, "warnings": "An alloy is one small ordered cell, the interfaces are undoped, and the atoms don't vibrate. Whether a layer could be grown, or would relax its strain, separate or take another structure, is untested. Each bulk layer keeps a centre of inversion, so a ferroelectric is calculated unpolarised. The superlattice's free planes can polarise. In five junctions with a titanate, barring their moves in the plane changed the r²SCAN line-up by up to 0.05 eV. Relaxed in the DFT code's r²SCAN, eleven alloys' lattice constants lay from 0.1% below to 0.8% above the interpolated ones, so an alloy's strains can be out by that much. Two B cations in equal amounts are in rock-salt order, whose gap may be far from a random alloy's. The layers share an AO plane at one interface and a BO₂ plane at the other, and the barriers are the mean of the two. Those planes leave no charge even where the cations' valences differ, so any electron gas is left out.", "definitions": "The barrier for electrons is the second layer's conduction edge less the first's, and that for holes is the first's valence edge less the second's. Of the four methods, the last is the result, and the only one that the check against measurements speaks of. The substrate only sets the lattice in the plane. Strain is positive under tension, against a lattice that in an alloy is interpolated linearly between calculated ones.", "barriers_from_the_first_layer_into_the_second_eV": {"r²SCAN": {"electrons": 0.042, "holes": 0.477}, "HSE06": {"electrons": 0.413, "holes": 0.765}, "dielectric-dependent hybrid": {"electrons": 0.553, "holes": 0.993}, "that hybrid with spin–orbit coupling": {"electrons": 0.897, "holes": 0.969}}, "calculated_alignment": "straddling (type I)", "layers": [{"material": "PbHfO₃", "is_an_ordered_model_of_an_alloy": false, "strains_along_the_cell_vectors_in_the_plane_percent": [-2.25, -2.25], "principal_strains_in_the_plane_percent": [-2.25, -2.25], "strain_along_the_growth_percent": 2.29, "mean_bonds_A": {"Hf–O": 2.075}, "mean_B_O_B_angles_degrees": {"in the plane": 155.3, "across the plane": 168.9}, "electronic_permittivity_r2scan": 5.83, "share_of_exact_exchange": 0.171, "orbitals_of_the_edges_r2scan": {"valence": {"O 2p": 0.758, "Pb 6s": 0.235}, "conduction": {"O 2s": 0.147, "O 2p": 0.052, "Hf 5s": 0.01, "Hf 5d": 0.044, "Pb 6p": 0.743}}, "gap_eV": {"r²SCAN": 2.753, "HSE06": 3.296, "dielectric-dependent hybrid": 3.44, "that hybrid with spin–orbit coupling": 3.099}, "structure_before_relaxing_A": {"symbols": ["O", "O", "O", "O", "O", "O", "O", "O", "O", "O", "O", "O", "Hf", "Hf", "Hf", "Hf", "Pb", "Pb", "Pb", "Pb"], "cell": [[5.683, 0.0, 0.0], [0.0, 5.683, 0.0], [0.0, 0.0, 8.335198]], "positions": [[1.278675, 1.562825, -0.208386], [4.120175, 1.278675, 0.208386], [1.562825, 4.404325, -0.208386], [4.404325, 4.120175, 0.208386], [0.284142, 0.0, 2.083799], [2.557358, 2.8415, 2.083799], [1.562825, 1.278675, 4.375985], [4.404325, 1.562825, 3.959213], [1.278675, 4.120175, 4.375985], [4.120175, 4.404325, 3.959213], [-0.284142, 0.0, 6.251398], [3.125642, 2.8415, 6.251398], [0.0, 0.0, 0.0], [2.8415, 2.8415, 0.0], [0.0, 0.0, 4.167599], [2.8415, 2.8415, 4.167599], [2.8415, 0.0, 2.083799], [0.0, 2.8415, 2.083799], [2.8415, 0.0, 6.251398], [0.0, 2.8415, 6.251398]]}, "structure_after_relaxing_A": {"symbols": ["O", "O", "O", "O", "O", "O", "O", "O", "O", "O", "O", "O", "Hf", "Hf", "Hf", "Hf", "Pb", "Pb", "Pb", "Pb"], "cell": [[5.683, 0.0, 0.0], [0.0, 5.683, 0.0], [0.0, -0.049629, 8.410313]], "positions": [[1.119635, 1.671623, 8.300074], [3.961135, 1.120249, 0.110239], [1.721865, 4.513123, 8.300074], [4.563365, 3.961749, 0.110239], [0.204695, -0.012407, 2.102578], [2.636805, 2.829093, 2.102578], [1.721865, 1.095434, 4.315395], [4.563365, 1.696437, 4.094918], [1.119635, 3.936934, 4.315395], [3.961135, 4.537937, 4.094918], [5.478305, -0.037221, 6.307735], [3.046195, 2.804279, 6.307735], [-0.0, 0.0, 0.0], [2.8415, 2.8415, 0.0], [0.0, -0.024814, 4.205156], [2.8415, 2.816686, 4.205156], [2.781448, -0.012407, 2.102578], [0.060052, 2.829093, 2.102578], [2.901552, -0.037221, 6.307735], [-0.060052, 2.804279, 6.307735]]}}, {"material": "CaHf₀.₇₅Ti₀.₂₅O₃", "is_an_ordered_model_of_an_alloy": true, "strains_along_the_cell_vectors_in_the_plane_percent": [1.83, 1.83], "principal_strains_in_the_plane_percent": [1.83, 1.83], "strain_along_the_growth_percent": -0.96, "mean_bonds_A": {"Hf–O": 2.088, "Ti–O": 2.001}, "mean_B_O_B_angles_degrees": {"in the plane": 150.4, "across the plane": 146.5}, "electronic_permittivity_r2scan": 4.42, "share_of_exact_exchange": 0.226, "orbitals_of_the_edges_r2scan": {"valence": {"O 2p": 0.986, "Hf 5p": 0.005, "Hf 4f": 0.006}, "conduction": {"O 2p": 0.037, "Hf 5d": 0.173, "Ti 3d": 0.785}}, "gap_eV": {"r²SCAN": 3.273, "HSE06": 4.474, "dielectric-dependent hybrid": 4.986, "that hybrid with spin–orbit coupling": 4.964}, "structure_before_relaxing_A": {"symbols": ["O", "O", "O", "O", "O", "O", "O", "O", "O", "O", "O", "O", "Hf", "Hf", "Hf", "Ti", "Ca", "Ca", "Ca", "Ca"], "cell": [[5.683, 0.0, 0.0], [0.0, 5.683, 0.0], [0.0, 0.0, 7.807693]], "positions": [[1.278675, 1.562825, -0.195186], [4.120175, 1.278675, 0.195186], [1.562825, 4.404325, -0.195186], [4.404325, 4.120175, 0.195186], [0.28416, 0.0, 1.951923], [2.55734, 2.8415, 1.951923], [1.278675, 1.562825, 4.099032], [4.120175, 1.278675, 3.708661], [1.562825, 4.404325, 4.099032], [4.404325, 4.120175, 3.708661], [-0.28416, 0.0, 5.85577], [3.12566, 2.8415, 5.85577], [0.0, 0.0, 0.0], [2.8415, 2.8415, 0.0], [0.0, 0.0, 3.903846], [2.8415, 2.8415, 3.903846], [2.8415, 0.0, 1.951923], [0.0, 2.8415, 1.951923], [2.8415, 0.0, 5.85577], [0.0, 2.8415, 5.85577]]}, "structure_after_relaxing_A": {"symbols": ["O", "O", "O", "O", "O", "O", "O", "O", "O", "O", "O", "O", "Hf", "Hf", "Hf", "Ti", "Ca", "Ca", "Ca", "Ca"], "cell": [[5.683, 0.0, 0.0], [0.0, 5.683, 0.0], [0.004846, 0.05859, 7.81742]], "positions": [[1.143302, 1.762817, 7.394308], [3.978175, 1.141223, 0.404816], [1.709671, 4.600367, 7.412603], [4.544545, 3.978773, 0.423112], [0.582356, 0.219198, 1.959947], [2.309463, 3.027824, 2.023138], [1.249339, 1.698081, 4.292443], [4.013758, 1.267317, 3.533509], [1.674088, 4.474274, 4.283911], [4.438507, 4.043509, 3.524977], [5.10549, -0.160608, 5.857472], [3.378384, 2.713767, 5.794281], [0.0, 0.0, 0.0], [2.8415, 2.8415, -0.0], [0.002423, 0.029295, 3.90871], [2.843923, 2.870795, 3.90871], [2.892358, -0.247117, 2.012819], [-0.056149, 2.625199, 2.008075], [2.795489, 0.305708, 5.8046], [0.060996, 3.116391, 5.809344]]}}], "superlattice": {"thicknesses_A": {"CaHf₀.₇₅Ti₀.₂₅O₃": 21.5, "PbHfO₃": 27.3}, "atoms_held": [1, 3, 6, 8, 11, 14, 17, 20, 23, 26, 29, 31, 34, 36, 39, 42, 45, 48, 51, 53, 56, 59, 63, 66, 70, 73, 76, 79, 82, 85, 89, 92, 95, 98, 102, 105, 108, 111, 115, 118], "structure_before_relaxing_A": {"symbols": ["O", "O", "O", "O", "O", "O", "O", "O", "O", "O", "O", "O", "O", "O", "O", "O", "O", "O", "O", "O", "O", "O", "O", "O", "O", "O", "O", "O", "O", "O", "O", "O", "O", "Hf", "Hf", "Hf", "Hf", "Hf", "Hf", "Hf", "Hf", "Ti", "Ti", "Ti", "Ca", "Ca", "Ca", "Ca", "Ca", "Ca", "Ca", "Ca", "Ca", "Ca", "Ca", "O", "O", "O", "O", "O", "O", "O", "O", "O", "O", "O", "O", "O", "O", "O", "O", "O", "O", "O", "O", "O", "O", "O", "O", "O", "O", "O", "O", "O", "O", "O", "O", "O", "O", "O", "O", "O", "O", "O", "Hf", "Hf", "Hf", "Hf", "Hf", "Hf", "Hf", "Hf", "Hf", "Hf", "Hf", "Hf", "Hf", "Pb", "Pb", "Pb", "Pb", "Pb", "Pb", "Pb", "Pb", "Pb", "Pb", "Pb", "Pb", "Pb"], "cell": [[5.683, 0.0, 0.0], [0.0, 5.683, 0.0], [0.013326, -0.000172, 48.831422]], "positions": [[1.151782, 1.704055, 48.408311], [1.143302, 1.762817, 7.394308], [1.148148, 1.821407, 15.211728], [3.983021, 1.199813, 8.222236], [3.987867, 1.258403, 16.039656], [1.718151, 4.541605, 48.426606], [1.709671, 4.600367, 7.412603], [1.714517, 4.658957, 15.230023], [4.549391, 4.037363, 8.240532], [4.554237, 4.095953, 16.057952], [0.582356, 0.219198, 1.959947], [0.587202, 0.277788, 9.777367], [0.592048, 0.336378, 17.594787], [2.309463, 3.027824, 2.023138], [2.314309, 3.086414, 9.840558], [2.319155, 3.145004, 17.657978], [1.249339, 1.698081, 4.292443], [1.254185, 1.756671, 12.109863], [1.259031, 1.815261, 19.927283], [4.013758, 1.267317, 3.533509], [4.018604, 1.325907, 11.350929], [4.02345, 1.384497, 19.168349], [1.674088, 4.474274, 4.283911], [1.678934, 4.532864, 12.101331], [1.68378, 4.591454, 19.918751], [4.438507, 4.043509, 3.524977], [4.443353, 4.102099, 11.342397], [4.448199, 4.160689, 19.159817], [5.10549, 5.522392, 5.857472], [5.110336, 5.580982, 13.674892], [3.378384, 2.713767, 5.794281], [3.38323, 2.772357, 13.611701], [3.388076, 2.830947, 21.429121], [-0.0, -0.0, 0.0], [0.004846, 0.05859, 7.81742], [0.009692, 0.11718, 15.63484], [2.846346, 2.90009, 7.81742], [2.851192, 2.95868, 15.63484], [0.002423, 0.029295, 3.90871], [0.007269, 0.087885, 11.72613], [0.012115, 0.146475, 19.54355], [2.843923, 2.870795, 3.90871], [2.848769, 2.929385, 11.72613], [2.853615, 2.987975, 19.54355], [2.892358, 5.435883, 2.012819], [2.897204, 5.494473, 9.830239], [2.90205, 5.553063, 17.647659], [5.626851, 2.625199, 2.008075], [5.631697, 2.683789, 9.825495], [5.636543, 2.742379, 17.642915], [2.795489, 0.305708, 5.8046], [2.800335, 0.364298, 13.62202], [0.060996, 3.116391, 5.809344], [0.065842, 3.174981, 13.626764], [0.070688, 3.233571, 21.444184], [1.132961, 1.869967, 23.490244], [1.132961, 1.820338, 31.900557], [1.132961, 1.770709, 40.31087], [3.974461, 1.268964, 23.710722], [3.974461, 1.219335, 32.121035], [3.974461, 1.169706, 40.531348], [3.961135, 1.120249, 0.110239], [1.735191, 4.711467, 23.490244], [1.735191, 4.661838, 31.900557], [1.735191, 4.612209, 40.31087], [4.576692, 4.110464, 23.710722], [4.576691, 4.060835, 32.121035], [4.576692, 4.011206, 40.531348], [4.563365, 3.961749, 0.110239], [0.218022, 0.136308, 25.703061], [0.218022, 0.086679, 34.113374], [0.218022, 0.03705, 42.523687], [2.650131, 2.977808, 25.703061], [2.650131, 2.928179, 34.113374], [2.650131, 2.87855, 42.523687], [1.735191, 1.244149, 27.915878], [1.735191, 1.19452, 36.326191], [1.735191, 1.144891, 44.736504], [4.576692, 1.845152, 27.695401], [4.576692, 1.795523, 36.105714], [4.576692, 1.745894, 44.516027], [1.132961, 4.085649, 27.915878], [1.132961, 4.03602, 36.326191], [1.132961, 3.986391, 44.736504], [3.974461, 4.686652, 27.695401], [3.974461, 4.637023, 36.105714], [3.974461, 4.587394, 44.516027], [5.491632, 0.161123, 21.497905], [5.491632, 0.111494, 29.908218], [5.491632, 0.061865, 38.318531], [5.491632, 0.012236, 46.728844], [3.059522, 2.952994, 29.908218], [3.059522, 2.903365, 38.318531], [3.059522, 2.853736, 46.728844], [0.013327, 0.148715, 23.600483], [0.013327, 0.099086, 32.010796], [0.013327, 0.049457, 40.421109], [2.854826, 2.990215, 23.600483], [2.854826, 2.940586, 32.010796], [2.854826, 2.890957, 40.421109], [2.8415, 2.8415, 0.0], [0.013327, 0.123901, 27.805639], [0.013327, 0.074272, 36.215952], [0.013327, 0.024643, 44.626265], [2.854826, 2.965401, 27.805639], [2.854826, 2.915772, 36.215952], [2.854826, 2.866143, 44.626265], [2.794774, 0.136308, 25.703061], [2.794774, 0.086679, 34.113374], [2.794774, 0.03705, 42.523687], [0.073379, 2.977808, 25.703061], [0.073379, 2.928179, 34.113374], [0.073379, 2.87855, 42.523687], [2.914878, 0.161123, 21.497905], [2.914878, 0.111494, 29.908218], [2.914878, 0.061865, 38.318531], [2.914878, 0.012236, 46.728844], [5.636274, 2.952994, 29.908218], [5.636275, 2.903365, 38.318531], [5.636275, 2.853736, 46.728844]]}, "structure_after_relaxing_A": {"symbols": ["O", "O", "O", "O", "O", "O", "O", "O", "O", "O", "O", "O", "O", "O", "O", "O", "O", "O", "O", "O", "O", "O", "O", "O", "O", "O", "O", "O", "O", "O", "O", "O", "O", "Hf", "Hf", "Hf", "Hf", "Hf", "Hf", "Hf", "Hf", "Ti", "Ti", "Ti", "Ca", "Ca", "Ca", "Ca", "Ca", "Ca", "Ca", "Ca", "Ca", "Ca", "Ca", "O", "O", "O", "O", "O", "O", "O", "O", "O", "O", "O", "O", "O", "O", "O", "O", "O", "O", "O", "O", "O", "O", "O", "O", "O", "O", "O", "O", "O", "O", "O", "O", "O", "O", "O", "O", "O", "O", "O", "Hf", "Hf", "Hf", "Hf", "Hf", "Hf", "Hf", "Hf", "Hf", "Hf", "Hf", "Hf", "Hf", "Pb", "Pb", "Pb", "Pb", "Pb", "Pb", "Pb", "Pb", "Pb", "Pb", "Pb", "Pb", "Pb"], "cell": [[5.683, 0.0, 0.0], [0.0, 5.683, 0.0], [0.013326, -0.000172, 48.831422]], "positions": [[1.096208, 1.763696, 48.608911], [1.143302, 1.762817, 7.394308], [1.151592, 1.814489, 15.197319], [3.983021, 1.199813, 8.222236], [3.977909, 1.252163, 16.042551], [1.752524, 4.584263, 48.606313], [1.709671, 4.600367, 7.412603], [1.711284, 4.657596, 15.247752], [4.549391, 4.037363, 8.240532], [4.549887, 4.096818, 16.072155], [0.529107, 0.197939, 1.955589], [0.587202, 0.277788, 9.777367], [0.578194, 0.362825, 17.605975], [2.344258, 3.017107, 2.033229], [2.314309, 3.086414, 9.840558], [2.322136, 3.117866, 17.657277], [1.24149, 1.689195, 4.28514], [1.254185, 1.756671, 12.109863], [1.19568, 1.876885, 19.909113], [3.998418, 1.250961, 3.538105], [4.018604, 1.325907, 11.350929], [4.01447, 1.425554, 19.200346], [1.675453, 4.472194, 4.276459], [1.678934, 4.532864, 12.101331], [1.626733, 4.561379, 19.818062], [4.444918, 4.022382, 3.523826], [4.443353, 4.102099, 11.342397], [4.40421, 4.21849, 19.19816], [5.099689, 5.513062, 5.859189], [5.110336, 5.580982, 13.674892], [3.381899, 2.710967, 5.796001], [3.38323, 2.772357, 13.611701], [3.278611, 2.976968, 21.488541], [0.013776, -0.022801, -0.013043], [0.004846, 0.05859, 7.81742], [0.004587, 0.124416, 15.641324], [2.846346, 2.90009, 7.81742], [2.849772, 2.954247, 15.630309], [0.000772, 0.033306, 3.913825], [0.007269, 0.087885, 11.72613], [-0.017592, 0.134513, 19.545768], [2.873145, 2.872487, 3.914472], [2.848769, 2.929385, 11.72613], [2.767012, 2.950069, 19.540314], [2.8641, 5.433207, 1.990118], [2.897204, 5.494473, 9.830239], [2.886947, 5.539879, 17.655237], [5.655723, 2.620037, 1.970474], [5.631697, 2.683789, 9.825495], [5.613657, 2.76687, 17.6936], [2.791938, 0.303964, 5.79641], [2.800335, 0.364298, 13.62202], [0.071914, 3.116173, 5.80008], [0.065842, 3.174981, 13.626764], [-0.007864, 3.203538, 21.551766], [1.12357, 1.883667, 23.259236], [1.132961, 1.820338, 31.900557], [1.133286, 1.7749, 40.319293], [3.971578, 1.272291, 23.800986], [3.974461, 1.219335, 32.121035], [3.977311, 1.174746, 40.537984], [3.989043, 1.157814, 0.354203], [1.69712, 4.675888, 23.405265], [1.735191, 4.661838, 31.900557], [1.737832, 4.617211, 40.305805], [4.587018, 4.10473, 23.756672], [4.576691, 4.060835, 32.121035], [4.578101, 4.014383, 40.528701], [4.52275, 4.006559, 0.346391], [0.271998, 0.122002, 25.701065], [0.218022, 0.086679, 34.113374], [0.223939, 0.020978, 42.521947], [2.600972, 2.953908, 25.67916], [2.650131, 2.928179, 34.113374], [2.645967, 2.906809, 42.525901], [1.74622, 1.233202, 27.93246], [1.735191, 1.19452, 36.326191], [1.708205, 1.182279, 44.756173], [4.569703, 1.829519, 27.676191], [4.576692, 1.795523, 36.105714], [4.57514, 1.755173, 44.467005], [1.138218, 4.082715, 27.922712], [1.132961, 4.03602, 36.326191], [1.166217, 4.029725, 44.773205], [3.998309, 4.66383, 27.663936], [3.974461, 4.637023, 36.105714], [3.973624, 4.598909, 44.502343], [5.361358, -0.034849, 21.572259], [5.493777, 0.100224, 29.905619], [5.491632, 0.061865, 38.318531], [5.423503, 0.084828, 46.721124], [3.063634, 2.964202, 29.900696], [3.059522, 2.903365, 38.318531], [3.127592, 2.857277, 46.738226], [0.000948, 0.185379, 23.608029], [0.013327, 0.099086, 32.010796], [0.014587, 0.052995, 40.420481], [2.876193, 2.996663, 23.544596], [2.854826, 2.940586, 32.010796], [2.855944, 2.894283, 40.42437], [2.815219, 2.813348, 0.024794], [0.022673, 0.127295, 27.803464], [0.013327, 0.074272, 36.215952], [0.002868, 0.031722, 44.623597], [2.8501, 2.9577, 27.782589], [2.854826, 2.915772, 36.215952], [2.866513, 2.872339, 44.637533], [2.81251, 0.138197, 25.719196], [2.794774, 0.086679, 34.113374], [2.793906, 0.03319, 42.52018], [0.064942, 3.027686, 25.687255], [0.073379, 2.928179, 34.113374], [0.079037, 2.895174, 42.512967], [2.826019, 0.235506, 21.535539], [2.914369, 0.097679, 29.909032], [2.914878, 0.061865, 38.318531], [2.882566, -0.013784, 46.698272], [5.63125, 2.957796, 29.90017], [5.636275, 2.903365, 38.318531], [5.658087, 2.80544, 46.707381]]}}, "run_times": ["r²SCAN relaxation of a strained layer in the DFT code, 4 runs (20 atoms): 51 to 119 s each on 16 vCPUs (AMD EPYC, Intel Xeon).", "r²SCAN bands and permittivity of a strained layer in the DFT code, 2 runs (20 atoms): 147 to 246 s each on 16 vCPUs (AMD EPYC, Intel Xeon).", "r²SCAN, HSE06, dielectric-dependent hybrid and spin–orbit levels of a strained layer in the DFT code, 2 runs (20 atoms): 185 to 359 s each on 16 vCPUs (AMD EPYC, Intel Xeon).", "r²SCAN relaxation of the superlattice (120 atoms): 1,142 s on 16 vCPUs (Intel Xeon)."]}